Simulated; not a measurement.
{"material": "LaZn on diamond(001)", "family": "contacts to diamond", "design": {"semiconductor": "diamond", "face": "(001)", "contact": "LaZn", "termination": null}, "name": "LaZn on diamond(001)", "semiconductor": "diamond", "semiconductor_face": "(001)", "contact": "LaZn", "contact_structure": "relaxed from COD 9008827", "contact_space_group": "Pm-3m", "spin": "none, so any magnetic order is left out", "terminating_element": null, "segregated_element": null, "method": "Periodic cells of alternating semiconductor and contact, each with two interfaces and its own orientation of the contact, which takes the strain. The learned potential PET-MAD chose each cell's endings and arrangement. Our DFT code then relaxed all but the semiconductor's middle in r²SCAN (PAW, 480 eV). A barrier joins r²SCAN's Fermi level to the bulk's HSE06 band edges through the electrostatic potential in that middle, with spin–orbit coupling in the valence edge. It and the interface energy are means of the cell's two interfaces. The interface energy is against the bulk semiconductor and the strained contact, whose strain energy is the learned potential's, at the chemical potentials given, which are in the middle of any range that is left free, and against the pure element for any added atoms. That with no reservoir has each cell at the potentials that favour it least, of those that the two crystals allow. A relaxation has settled once its forces are under 0.12 eV/Å and the next step promises under 0.03 eV, or once they are under 0.35 eV/Å and two steps have gained under 0.03 eV.", "check_against_measurements": {"summary": "This method failed its comparison with measurements on such contacts. Against published hole barriers of 38 contacts on bare or terminated diamond, it was 0.62 eV off (root mean square), and 0.31 eV too high on average. The difference between two contacts or terminations was 0.66 eV off, which ties with the 0.67 eV of predicting none. Compounds and interface energies are unchecked. That comparison came before terminated faces were made to keep their order, and a rerun of most of those cases was no better. The calculated gap is 5.30 eV, against a measured 5.47 (as quoted by Baumann and Nemanich, Journal of Applied Physics 83, 2072, 1998). So these values are this method's, and aren't known to be a real contact's.", "properties": {}}, "notes": ["with one cell, the barrier is that of the arrangement found, and another search could give a different one", "every interface is clean and at 0 K; the search lets the outer 3 to 4 Å of each crystal mix, which for a reactive metal can take up most or all of the contact, as that may be only 11 Å thick", "the search is short and can miss the lowest arrangement, and the barriers have no image lowering or band bending", "the k-mesh is shifted to leave out the zone's centre, so states at a band's very edge aren't sampled; a negative barrier means that the Fermi level lies in the band, and its size is rough", "VASP supplied the band edges' small steps from the k-mesh to the true extrema, and the spin–orbit shift"], "electron_barrier_eV": 4.55, "hole_barrier_eV": 0.74, "hse06_band_gap_eV": 5.3, "interface_energy_J_per_m2": 2.22, "interface_energy_with_no_reservoir_J_per_m2": 2.44, "values_are": "means over the cells", "cells_without_a_result": 0, "barrier_standard_error_eV": 0.14, "barrier_standard_error_is": "from the 0.14 eV by which such a contact's cells usually scatter", "chemical_potentials_against_the_elements_eV": {"C": 0.0, "La": -0.34, "Zn": -0.34}, "cells": [{"contact_face": "(100)", "contact_strains_percent": [-5.1, -5.1], "area_angstrom2": 25.4, "formula": "C84La8Zn6", "electron_barrier_eV": 4.55, "hole_barrier_eV": 0.74, "interface_energy_J_per_m2": 2.22, "k_mesh": [6, 6, 1], "largest_force_eV_per_angstrom": 0.216, "relaxation_settled": true, "thickest_mixed_layer_angstrom": 0.0, "contact_atoms": 14, "contact_atoms_over_3.6_angstrom_from_the_semiconductors": 10, "structure_from_the_learned_potential": {"lattice_angstrom": [[5.035, 0.0, 0.0], [0.0, 5.035, 0.0], [0.026, 0.001, 33.884]], "species": ["Zn", "Zn", "La", "La", "C", "C", "C", "C", "C", "C", "C", "C", "C", "C", "C", "C", "C", "C", "C", "C", "C", "C", "C", "C", "C", "C", "C", "C", "C", "C", "C", "C", "C", "C", "C", "C", "C", "C", "C", "C", "C", "C", "C", "C", "C", "C", "C", "C", "C", "C", "C", "C", "C", "C", "C", "C", "C", "C", "C", "C", "C", "C", "C", "C", "C", "C", "C", "C", "C", "C", "C", "C", "C", "C", "C", "C", "C", "C", "C", "C", "C", "C", "C", "C", "C", "C", "C", "C", "La", "La", "Zn", "Zn", "La", "La", "Zn", "Zn", "La", "La"], "cartesian_positions_angstrom": [[2.504, 5.029, -12.936], [5.036, 2.508, -12.875], [2.519, 2.513, -11.019], [5.04, 5.034, -10.448], [1.712, 3.774, -8.846], [3.333, 1.267, -8.847], [3.336, 3.782, -8.849], [1.706, 1.264, -8.847], [3.671, 5.043, -8.032], [1.368, 5.036, -8.038], [1.361, 2.521, -8.029], [3.679, 2.526, -8.03], [5.038, 2.523, -7.22], [5.042, 5.036, -7.206], [2.517, 0.004, -7.02], [2.52, 2.523, -7.021], [0.006, 1.264, -6.284], [5.044, 3.78, -6.284], [2.518, 3.777, -6.18], [2.52, 1.266, -6.18], [1.246, 3.777, -5.338], [3.793, 1.264, -5.344], [1.251, 1.264, -5.336], [3.795, 3.78, -5.342], [1.243, 5.037, -4.449], [1.244, 2.522, -4.449], [3.79, 2.522, -4.451], [3.792, 5.042, -4.451], [2.518, 2.518, -3.561], [2.518, 0.0, -3.561], [0.0, 2.518, -3.561], [0.0, 0.0, -3.561], [2.518, 3.777, -2.67], [2.518, 1.259, -2.67], [0.0, 3.777, -2.67], [0.0, 1.259, -2.67], [3.777, 1.259, -1.78], [3.777, 3.777, -1.78], [1.259, 1.259, -1.78], [1.259, 3.777, -1.78], [3.777, 2.518, -0.89], [3.777, 5.036, -0.89], [1.259, 2.518, -0.89], [1.259, 5.036, -0.89], [0.0, 0.0, 0.0], [0.0, 2.518, 0.0], [2.518, 0.0, 0.0], [2.518, 2.518, 0.0], [0.0, 1.259, 0.89], [0.0, 3.777, 0.89], [2.518, 1.259, 0.89], [2.518, 3.777, 0.89], [1.259, 3.777, 1.78], [1.259, 1.259, 1.78], [3.777, 3.777, 1.78], [3.777, 1.259, 1.78], [1.259, 0.0, 2.67], [1.259, 2.518, 2.67], [3.777, 0.0, 2.67], [3.777, 2.518, 2.67], [2.518, 2.518, 3.561], [2.518, 0.0, 3.561], [5.036, 2.518, 3.561], [5.036, 0.0, 3.561], [2.516, 1.276, 4.45], [2.515, 3.761, 4.453], [0.0, 1.271, 4.451], [-0.005, 3.764, 4.446], [1.257, 1.267, 5.335], [3.776, 1.269, 5.338], [3.775, 3.76, 5.337], [1.253, 3.759, 5.337], [1.255, 5.031, 6.175], [3.778, 5.031, 6.176], [3.776, 2.514, 6.286], [1.256, 2.514, 6.282], [-0.004, 5.03, 7.022], [2.515, 0.001, 7.019], [2.519, 2.516, 7.202], [-0.0, 2.51, 7.22], [2.525, 1.152, 8.029], [0.0, 1.156, 8.03], [2.509, 3.877, 8.025], [5.032, 3.872, 8.032], [1.26, 0.816, 8.844], [3.782, 0.805, 8.843], [3.77, 4.216, 8.844], [1.257, 4.225, 8.845], [2.519, 2.511, 10.452], [-0.002, -0.001, 11.017], [0.026, 2.523, 12.874], [2.516, -0.023, 12.93], [0.01, -0.009, 15.162], [2.537, 2.498, 14.69], [2.527, -0.015, 16.943], [0.025, 2.514, 16.943], [0.014, -0.01, 19.197], [2.538, 2.502, 18.728]]}, "structure_relaxed_in_r2scan": {"lattice_angstrom": [[5.035, 0.0, 0.0], [0.0, 5.035, 0.0], [0.141, -0.118, 33.973]], "species": ["Zn", "Zn", "La", "La", "C", "C", "C", "C", "C", "C", "C", "C", "C", "C", "C", "C", "C", "C", "C", "C", "C", "C", "C", "C", "C", "C", "C", "C", "C", "C", "C", "C", "C", "C", "C", "C", "C", "C", "C", "C", "C", "C", "C", "C", "C", "C", "C", "C", "C", "C", "C", "C", "C", "C", "C", "C", "C", "C", "C", "C", "C", "C", "C", "C", "C", "C", "C", "C", "C", "C", "C", "C", "C", "C", "C", "C", "C", "C", "C", "C", "C", "C", "C", "C", "C", "C", "C", "C", "La", "La", "Zn", "Zn", "La", "La", "Zn", "Zn", "La", "La"], "cartesian_positions_angstrom": [[2.285, 4.933, -13.023], [5.152, 2.723, -12.971], [2.54, 2.508, -10.898], [5.038, 5.044, -10.444], [1.689, 3.779, -8.854], [3.345, 1.253, -8.844], [3.345, 3.783, -8.85], [1.69, 1.254, -8.848], [3.682, 5.035, -8.017], [1.354, 5.033, -8.02], [1.346, 2.518, -8.033], [3.69, 2.519, -8.033], [5.035, 2.513, -7.222], [5.036, 5.039, -7.203], [2.515, 0.002, -7.022], [2.518, 2.517, -7.033], [0.0, 1.261, -6.282], [5.036, 3.773, -6.294], [2.516, 3.776, -6.181], [2.516, 1.261, -6.175], [1.242, 3.776, -5.343], [3.789, 1.261, -5.337], [1.245, 1.26, -5.335], [3.791, 3.776, -5.346], [1.245, 5.032, -4.45], [1.245, 2.521, -4.45], [3.79, 2.522, -4.451], [3.79, 5.032, -4.452], [2.518, 2.518, -3.561], [2.518, 0.0, -3.561], [0.0, 2.518, -3.561], [0.0, 0.0, -3.561], [2.518, 3.777, -2.67], [2.518, 1.259, -2.67], [0.0, 3.777, -2.67], [0.0, 1.259, -2.67], [3.777, 1.259, -1.78], [3.777, 3.777, -1.78], [1.259, 1.259, -1.78], [1.259, 3.777, -1.78], [3.777, 2.518, -0.89], [3.777, 5.036, -0.89], [1.259, 2.518, -0.89], [1.259, 5.036, -0.89], [0.0, 0.0, 0.0], [0.0, 2.518, 0.0], [2.518, 0.0, 0.0], [2.518, 2.518, 0.0], [0.0, 1.259, 0.89], [0.0, 3.777, 0.89], [2.518, 1.259, 0.89], [2.518, 3.777, 0.89], [1.259, 3.777, 1.78], [1.259, 1.259, 1.78], [3.777, 3.777, 1.78], [3.777, 1.259, 1.78], [1.259, 0.0, 2.67], [1.259, 2.518, 2.67], [3.777, 0.0, 2.67], [3.777, 2.518, 2.67], [2.518, 2.518, 3.561], [2.518, 0.0, 3.561], [5.036, 2.518, 3.561], [5.036, 0.0, 3.561], [2.516, 1.273, 4.451], [2.518, 3.763, 4.451], [0.004, 1.272, 4.451], [0.001, 3.763, 4.451], [1.259, 1.275, 5.345], [3.779, 1.272, 5.337], [3.778, 3.763, 5.34], [1.258, 3.762, 5.341], [1.258, 5.035, 6.18], [3.778, 5.037, 6.179], [3.784, 2.516, 6.285], [1.26, 2.52, 6.292], [0.001, 5.036, 7.034], [2.518, 0.001, 7.024], [2.524, 2.519, 7.204], [0.002, 2.518, 7.224], [2.518, 1.165, 8.02], [0.001, 1.172, 8.034], [2.518, 3.873, 8.021], [5.039, 3.865, 8.034], [1.265, 0.829, 8.852], [3.772, 0.828, 8.847], [3.774, 4.208, 8.849], [1.264, 4.207, 8.856], [2.529, 2.522, 10.445], [-0.012, 0.02, 10.9], [0.248, 2.615, 12.978], [2.38, -0.18, 13.027], [-0.068, 0.057, 15.157], [2.693, 2.387, 14.804], [2.365, -0.23, 16.993], [0.287, 2.649, 16.987], [-0.033, 0.033, 19.175], [2.718, 2.358, 18.82]]}}], "notes_on_the_results": {"notes": ["the search could add or remove atoms at the chemical potentials given, as if from a reservoir, and the interface energy includes what that gained; had the two crystals been their only source, with pure elements left over, the same cells would give 2.44 J/m², or less if those elements reacted in turn"]}, "run_times": ["structure search with the learned potential PET-MAD, 4 runs (98 to 199 atoms): 724 to 1,173 s each on 16 vCPUs (AMD EPYC, Intel Xeon).", "r²SCAN relaxation in our DFT code (98 atoms): 284 s on 16 vCPUs (Intel Xeon).", "r²SCAN single point in our DFT code (98 atoms): 304 s on 16 vCPUs (Intel Xeon)."]}